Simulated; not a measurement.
{"formula": "HfZr5Al3", "space_group": "P6_3/mcm", "property": "plasma frequency and Fermi velocity", "method": {"name": "r²SCAN", "program": "The DFT code and BoltzTraP2 26.3.1", "known_error": "In our tests on 28 metals, its plasma frequencies missed the measured ones by 13% in the median and were mostly too high, most of all in the magnets Fe and FeSn, at 1.7 and 2.6 times the measured."}, "notes": ["BoltzTraP2 interpolated the bands from 360 irreducible k-points. The sums over the Fermi surface are at 300 K, without spin–orbit coupling. The plasma frequency is Drude's, unscreened. All electrons are taken to have one mean free path λ, which isn't calculated. Correlations that make electrons heavier are left out."], "values": {"plasma_frequency_eV": 3.56, "rms_fermi_velocity_1e5_m_per_s": 3.55, "resistivity_times_mean_free_path_1e-16_ohm_m2": 14.4, "lowest_plasma_frequency_eV": 3.06, "highest_plasma_frequency_eV": 4.39, "resistivity_times_mean_free_path_along_best_axis_1e-16_ohm_m2": 9.82, "resistivity_times_mean_free_path_along_worst_axis_1e-16_ohm_m2": 18.7}, "structure": {"cell": {"a": 8.462, "c": 5.928}, "sites": [["Hf", "2b", 0, 0, 0], ["Zr", "4d", "1/3", "2/3", 0], ["Zr", "6g", 0.3333, 0, 0.25], ["Al", "6g", 0.668, 0, 0.25]], "relaxed_in": "r²SCAN", "starting_structure": "a calculated one from the Alexandria database"}, "ground_state": {"method": "r²SCAN", "program": "dft", "energy_above_hull_meV_per_atom": 25, "magnetic_order": "none"}, "notes_on_the_results": {"notes": ["The plasma frequency is 3.06 eV in the ab plane and 4.39 along c, with a root mean square of 3.56. On their own k-mesh, these sums have 0.79 states per eV and atom at the Fermi level.", "The resistivity times λ is 18.7 × 10⁻¹⁶ Ω m² in the ab plane and 9.82 along c, with a harmonic mean of 14.4."]}, "run_times": {"this_property": ["r²SCAN single point with band energies, 7 runs (18 atoms, 175 k-points): from 10 s (bands at 60 k-points) to 36 s (bands at 320 k-points) on 16 vCPUs (AMD EPYC), summing to 2.9 min.", "BoltzTraP2, band interpolation and Boltzmann transport, 4 runs (18 atoms, 13 bands): from 4 s (35 irreducible k-points) to 7 s (360 irreducible k-points) on 4 vCPUs (AMD EPYC), summing to 20 s.", "Together these used 47 vCPU-minutes."]}}